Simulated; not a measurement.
{"formula": "Sr3MoO6", "space_group": "C2/m", "property": "Seebeck coefficient against doping and temperature", "of": {"carriers": "electrons"}, "method": {"name": "Boltzmann equation at a constant relaxation time, on r²SCAN's bands with spin–orbit coupling", "program": "The DFT code and BoltzTraP2 26.3.1", "known_error": "In our only tests with gaps over 1 eV in r²SCAN, on three oxides and TiCoSb, whose gaps reach 2.2 eV, it fell short of all 14 measured coefficients, typically by a third."}, "notes": ["BoltzTraP2 interpolated the bands from 171 k-points that symmetry leaves distinct, and misses further points near the edges by about 1 meV.", "Each mass is that of one parabolic band with as many electrons and the same conductivity or Seebeck coefficient.", "The values without an axis are for grains of all orientations side by side. In so low a symmetry the axes are the conductivity's principal ones, which are found anew at each doping and temperature.", "While one sign of carrier conducts, the coefficient depends on how the relaxation time changes with energy, and not on its length. The second set of values has scattering in proportion to the density of states, which in doped crystals missed measurements by more, nearly always falling short, and sometimes had the wrong sign.", "Doping only moves the Fermi level in the static crystal's bands, which is crude at 10²¹ per cm³. Phonon drag and polarons are left out, and whether the crystal can be so doped or so heated isn't calculated.", "The remaining notes are on the crystal's structure and ground state.", "The gap in r²SCAN is typically 20 to 30% too narrow, by our tests."], "caution": "Some of these results are doubtful; see the notes after them.", "structure": {"cell": {"a": 10.072, "b": 5.887, "c": 5.981, "beta": 123.44}, "sites": [["Sr", "2a", 0, 0, 0], ["Sr", "4i", 0.2442, 0, 0.7227], ["Mo", "2d", 0, 0.5, 0.5], ["O", "4i", 0.2882, 0, 0.1796], ["O", "8j", 0.064, 0.271, 0.3481]], "relaxed_in": "r²SCAN", "starting_structure": "a calculated one from the Alexandria database"}, "values": {"net_doping_per_cm3": [1e+18, 1e+19, 1e+20, 1e+21], "seebeck_coefficient_microvolt_per_K": {"300 K": [-539, -344, -170, -87], "600 K": [-678, -481, -292, -139], "900 K": [-747, -549, -353, -172]}, "seebeck_coefficient_with_scattering_by_density_of_states_microvolt_per_K": {"300 K": [-469, -274, -99, -15], "600 K": [-571, -374, -184, -45], "900 K": [-642, -444, -250, -82]}, "seebeck_coefficient_by_axis_microvolt_per_K": {"best conducting": {"300 K": [-539, -343, -168, -83], "600 K": [-671, -474, -284, -132], "900 K": [-740, -542, -346, -166]}, "second": {"300 K": [-538, -343, -169, -84], "600 K": [-673, -476, -287, -135], "900 K": [-741, -543, -348, -167]}, "third": {"300 K": [-544, -350, -185, -106], "600 K": [-712, -515, -326, -163], "900 K": [-777, -579, -382, -195]}}, "conductivity_over_relaxation_time_1e18_per_ohm_m_s": {"300 K": [0.023, 0.23, 2.2, 19], "600 K": [0.02, 0.2, 1.9, 16], "900 K": [0.016, 0.16, 1.5, 13]}, "conductivity_over_relaxation_time_by_axis_1e18_per_ohm_m_s": {"best conducting": {"300 K": [0.036, 0.36, 3.5, 27], "600 K": [0.03, 0.3, 2.9, 23], "900 K": [0.023, 0.23, 2.2, 19]}, "second": {"300 K": [0.025, 0.25, 2.4, 19], "600 K": [0.021, 0.2, 2.0, 17], "900 K": [0.016, 0.16, 1.6, 13]}, "third": {"300 K": [0.0087, 0.087, 0.83, 10], "600 K": [0.0088, 0.088, 0.89, 9.1], "900 K": [0.0082, 0.082, 0.82, 7.8]}}, "fermi_level_above_the_conduction_band_bottom_eV": {"300 K": [-0.09, -0.03, 0.04, 0.18], "600 K": [-0.26, -0.14, -0.01, 0.15], "900 K": [-0.46, -0.29, -0.1, 0.1]}, "conductivity_mass_in_electron_masses": {"300 K": [1.2, 1.2, 1.3, 1.5], "600 K": [1.4, 1.4, 1.5, 1.7], "900 K": [1.8, 1.8, 1.8, 2.1]}, "seebeck_mass_in_electron_masses": {"300 K": [1.4, 1.4, 1.6, 3.1], "600 K": [2.1, 2.1, 2.2, 2.7], "900 K": [2.4, 2.4, 2.4, 2.5]}, "highest_power_factor_over_relaxation_time_1e10_W_per_m_K2_s": {"300 K": 14, "600 K": 32, "900 K": 39}, "doping_at_that_power_factor_per_cm3": {"300 K": 1e+21, "600 K": 1e+21, "900 K": 1e+21}, "seebeck_coefficient_at_that_power_factor_microvolt_per_K": {"300 K": -87, "600 K": -141, "900 K": -172}, "with_a_coefficient_of_at_least_100_microvolt_per_K": {"highest_power_factor_over_relaxation_time_1e10_W_per_m_K2_s": {"300 K": 13}, "doping_at_that_power_factor_per_cm3": {"300 K": 7e+20}, "seebeck_coefficient_at_that_power_factor_microvolt_per_K": {"300 K": -100}}, "gap_of_these_bands_eV": 2.58}, "ground_state": {"method": "r²SCAN", "program": "dft", "energy_above_hull_meV_per_atom": 32, "magnetic_order": "none"}, "notes_on_the_results": {"notes": ["The bands have a gap of 2.58 eV, against a gap of 2.58 eV without spin–orbit coupling.", "Within 0.3 eV of their bottom, the conduction bands have minima at the zone-boundary point k = (1, 0, 0) (one valley) and at the zone-boundary point k = (0.5, 0.5, −0.5) (2 valleys, 0.12 eV higher). Here k is in the reciprocal axes of the conventional cell. Valleys with a barrier of under 15 meV between them count as one.", "The highest power factor is sought among the dopings of 10¹⁷ to 10²¹ per cm³ that give the coefficient the carriers' own sign, and leave the Fermi level within 0.5 eV of the gap. At 300 and 900 K it is still rising at one of those limits. At 300 K its coefficient is under 100 μV/K in size, so the carriers' own conduction of heat would leave a poor thermoelectric.", "The remaining notes are on the crystal's structure and ground state.", "The crystal lies 32 meV per atom above another structure of this formula, one built by analogy with a form of Sr₃WO₆, in space group P1."]}, "run_times": {"this_property": ["r²SCAN+SOC single point with band energies, 2 runs (10 atoms, 4×4×4 k-mesh): 16 s (bands at 88 k-points) and 21 s (bands at 123 k-points) on 16 vCPUs (AMD EPYC).", "BoltzTraP2, band interpolation and Boltzmann transport (10 atoms, 12 bands, 171 irreducible k-points): 6 s on 4 vCPUs (AMD EPYC).", "BoltzTraP2, band interpolation and search for valleys (10 atoms, 12 bands, 171 irreducible k-points): 2 s on 4 vCPUs (AMD EPYC).", "Together these used 10 vCPU-minutes."]}}